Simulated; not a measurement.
{"formula": "SrGeO3", "space_group": "Pm-3m", "property": "the elastic constants, and the bulk, shear and Young's moduli", "method": {"name": "small strains, starting from the crystal as relaxed in MS2", "program": "VASP 6.6.1", "run_in": "MS2", "as_run": ["VASP strained the relaxed crystal, in MS2."], "in_general": "The cell is strained slightly along each independent direction, its atoms are relaxed, and the elastic constants are read from the stresses, in the ground state's own method and magnetic order. The moduli are Hill's means for a dense polycrystal at 0 K. They say how a perfect crystal gives at first, and nothing of when it yields or breaks. Our DFT code, VASP or ABINIT gives the forces and stresses, and our own scripts fit the constants to them. Outside our DFT code they also relax the atoms, and they correct VASP's stress for its cutoff."}, "notes": ["VASP strained the relaxed crystal, in MS2."], "structure": {"cell": {"a": 3.797}, "sites": [["Sr", "1a", 0, 0, 0], ["Ge", "1b", 0.5, 0.5, 0.5], ["O", "3c", 0, 0.5, 0.5]], "relaxed_in": "MS2", "starting_structure": "a measured one from the Crystallography Open Database"}, "values": {"bulk_modulus_in_GPa": 182, "shear_modulus_in_GPa": 130, "Young's_modulus_in_GPa": 315}, "notes_on_the_results": {"notes": ["Elastic constants in GPa (atoms relaxed under strains of about 1%): C₁₁ = 311, C₁₂ = 117, C₄₄ = 159.", "A polycrystal, by Hill's mean: bulk modulus 182 GPa, shear modulus 130 GPa, Young's modulus 315 GPa, Poisson's ratio 0.21."]}, "run_times": {"this_calculation": ["The learned potential PET-OMat, finite-difference Hessian to precondition DFT's relaxation, 2 runs (5 atoms): 1 s each on 4 vCPUs (AMD EPYC).", "VASP, MS2 relaxation in a fixed cell for the elastic constants, 2 runs (5 atoms, 11×11×11 k-mesh, 1 step): 78 s to 2.3 min each on 16 vCPUs (AMD EPYC).", "Together these used 58 vCPU-minutes."]}}